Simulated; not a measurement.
{"formula": "TlDySe2", "space_group": "R-3m", "property": "Seebeck coefficient against doping and temperature", "of": {"carriers": "electrons"}, "method": {"name": "Boltzmann equation at a constant relaxation time, on r²SCAN's bands with spin–orbit coupling and without rVV10", "program": "VASP 6.6.1 and BoltzTraP2 26.3.1", "known_error": "In our only tests with gaps over 1 eV in r²SCAN, on three oxides and TiCoSb, whose gaps reach 2.2 eV, it fell short of all 14 measured coefficients, typically by a third."}, "notes": ["The bands are VASP's, with its own PAW files, since our DFT code can't give spin–orbit coupling with the PAW files that we made to hold 4f in the core. So their gap without the coupling can differ from the ground state's.", "BoltzTraP2 interpolated the bands from 354 k-points that symmetry leaves distinct, and misses further points near the edges by about 1 meV.", "Each mass is that of one parabolic band with as many electrons and the same conductivity or Seebeck coefficient.", "The values without an axis are for grains of all orientations side by side.", "While one sign of carrier conducts, the coefficient depends on how the relaxation time changes with energy, and not on its length. The second set of values has scattering in proportion to the density of states, which in doped crystals missed measurements by more, nearly always falling short, and sometimes had the wrong sign.", "Doping only moves the Fermi level in the static crystal's bands, which is crude at 10²¹ per cm³. Phonon drag and polarons are left out, and whether the crystal can be so doped or so heated isn't calculated.", "The remaining notes are on the crystal's structure and ground state.", "Dy is calculated as trivalent, with its 4f electrons held in the core, so their moment and levels are left out. Its PAW file is pslibrary's, regenerated with an added f projector that was set by agreement with VASP.", "The gap in r²SCAN+rVV10 is typically 20 to 30% too narrow, by our tests.", "The ground state's values with spin–orbit coupling are our DFT code's without it, plus the changes that VASP finds in r²SCAN, since our DFT code can't add it with our PAW files that hold 4f electrons in the core."], "caution": "Some of these results are doubtful; see the notes after them.", "structure": {"cell": {"a": 4.127, "c": 23.085}, "sites": [["Tl", "3a", 0, 0, 0], ["Dy", "3b", 0, 0, 0.5], ["Se", "6c", 0, 0, 0.2353]], "relaxed_in": "r²SCAN+rVV10", "starting_structure": "a calculated one from the Materials Project"}, "values": {"net_doping_per_cm3": [1e+18, 1e+19, 1e+20, 1e+21], "seebeck_coefficient_microvolt_per_K": {"300 K": [-642, -445, -256, -106], "600 K": [-747, -549, -353, -169], "900 K": [-795, -599, -401, -209]}, "seebeck_coefficient_with_scattering_by_density_of_states_microvolt_per_K": {"300 K": [-568, -371, -187, -72], "600 K": [-683, -485, -292, -126], "900 K": [-674, -546, -350, -168]}, "seebeck_coefficient_by_axis_microvolt_per_K": {"a": {"300 K": [-649, -452, -264, -113], "600 K": [-756, -558, -361, -175], "900 K": [-802, -605, -408, -214]}, "c": {"300 K": [-626, -428, -236, -82], "600 K": [-720, -522, -326, -148], "900 K": [-767, -574, -376, -188]}}, "conductivity_over_relaxation_time_1e18_per_ohm_m_s": {"300 K": [0.03, 0.29, 2.9, 27], "600 K": [0.027, 0.27, 2.7, 26], "900 K": [0.026, 0.26, 2.6, 25]}, "conductivity_over_relaxation_time_by_axis_1e18_per_ohm_m_s": {"a": {"300 K": [0.031, 0.31, 3.1, 32], "600 K": [0.031, 0.31, 3.1, 31], "900 K": [0.031, 0.3, 3.0, 30]}, "c": {"300 K": [0.026, 0.26, 2.5, 18], "600 K": [0.02, 0.2, 1.9, 16], "900 K": [0.016, 0.16, 1.6, 15]}}, "undoped_seebeck_coefficient_microvolt_per_K": {"900 K": 381}, "undoped_seebeck_coefficient_with_scattering_by_density_of_states_microvolt_per_K": {"900 K": 757}, "undoped_seebeck_coefficient_by_axis_microvolt_per_K": {"a": {"900 K": 164}, "c": {"900 K": 627}}, "undoped_conductivity_over_relaxation_time_1e18_per_ohm_m_s": {"900 K": 0.002}, "undoped_conductivity_over_relaxation_time_by_axis_1e18_per_ohm_m_s": {"a": {"900 K": 0.0016}, "c": {"900 K": 0.0028}}, "undoped_carriers_of_each_sign_per_cm3": {"900 K": 1.8e+16}, "fermi_level_above_the_conduction_band_bottom_eV": {"300 K": [-0.13, -0.07, 0.0, 0.1], "600 K": [-0.31, -0.19, -0.07, 0.08], "900 K": [-0.52, -0.34, -0.16, 0.04]}, "conductivity_mass_in_electron_masses": {"300 K": [0.95, 0.96, 0.98, 1.0], "600 K": [1.0, 1.0, 1.0, 1.1], "900 K": [1.1, 1.1, 1.1, 1.1]}, "seebeck_mass_in_electron_masses": {"300 K": [3.2, 3.2, 3.3, 3.9], "600 K": [3.6, 3.6, 3.6, 3.7], "900 K": [3.5, 3.5, 3.5, 3.5]}, "highest_power_factor_over_relaxation_time_1e10_W_per_m_K2_s": {"300 K": 31, "600 K": 76, "900 K": 110}, "doping_at_that_power_factor_per_cm3": {"300 K": 9e+20, "600 K": 1e+21, "900 K": 1e+21}, "seebeck_coefficient_at_that_power_factor_microvolt_per_K": {"300 K": -114, "600 K": -169, "900 K": -209}, "gap_of_these_bands_eV": 1.4}, "ground_state": {"method": "r²SCAN+rVV10", "program": "our DFT code", "energy_above_hull_meV_per_atom": 0, "magnetic_order_without_4f_moments": "none"}, "notes_on_the_results": {"notes": ["The bands have a gap of 1.40 eV, against a gap of 1.49 eV without spin–orbit coupling. The 4f electrons of Dy are held in the core. That leaves out their moments, which would scatter the carriers, and their levels, which may lie in the gap and trap them.", "Within 0.3 eV of their bottom, the conduction bands have minima at a point near k = (0, 0.44, 1.06) (6 valleys) and at the zone-boundary point k = (0, 0.5, 1) (3 valleys, 0.06 eV higher). Here k is in the reciprocal axes of the conventional cell. Valleys with a barrier of under 15 meV between them count as one.", "At 900 K and light doping, the undoped crystal's own electrons and holes shrink the second set's values, which then hang on the gap.", "The undoped values hang on the gap, and the coefficient above all on the assumption that electrons and holes have the same relaxation time. At 900 K they hold only for a perfect crystal, since a real one's defects can outnumber so few carriers. At 900 K the coefficient can be tens of μV/K off, since the sums count no state over 18 kT from the Fermi level. At 300 and 600 K the gap is too wide for the sums to give them.", "The highest power factor is sought among the dopings of 10¹⁷ to 10²¹ per cm³ that give the coefficient the carriers' own sign, and leave the Fermi level within 0.5 eV of the gap. At 600 and 900 K it is still rising at one of those limits."]}, "run_times": {"this_property": ["VASP, r²SCAN single point, 2 runs (4 atoms): 14 s (49 k-points, light settings) and 39 s (196 k-points) on 4 vCPUs (AMD EPYC).", "VASP, r²SCAN single point with band energies (4 atoms, 100 k-points, bands at 106 k-points): 98 s on 4 vCPUs (AMD EPYC).", "VASP, r²SCAN+SOC single point with band energies, 3 runs (4 atoms, 100 k-points): from 3.3 min (bands at 48 k-points) to 8.8 min (bands at 181 k-points) on 16 vCPUs, summing to 19 min.", "BoltzTraP2, band interpolation and Boltzmann transport (4 atoms, 5 bands, 354 irreducible k-points): 5 s on 4 vCPUs (Intel Xeon).", "BoltzTraP2, band interpolation and search for valleys (4 atoms, 5 bands, 354 irreducible k-points): 4 s on 4 vCPUs (Intel Xeon).", "Together these used 5.4 vCPU-hours."]}}